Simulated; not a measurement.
{"formula": "TiO2", "space_group": "P4_2/mnm", "property": "point defect", "of": {"defect": "V on Ti's site"}, "method": {"name": "r²SCAN supercell at one k-point, searched from several starting structures in PBEsol, relaxed in VASP, given its energies by single points in our DFT code, corrected for its size, and set against HSE06's band edges, with VASP's changes of energy in a larger supercell of 192 atoms", "program": "VASP 6.6.1 for the supercells' structures, with our DFT code for their energies, our DFT code for the band edges and the permittivity, and pydefect 0.10.1 for the correction", "known_error": "Twenty-nine levels of Ti to Cu, nearly all in tetrahedral semiconductors, were 0.2 eV from measured ones on average, but both in gaps of over 3.5 eV were 0.8 too high; formation energies were 0.5 eV off for Schottky and Frenkel pairs, nearly all in halides, and a like calculation of neutral oxygen vacancies was 0.8 eV off; those tests had no larger supercell. All those tests but the oxygen vacancies' had VASP's energies for the supercells, and not our DFT code's. The cells weren't relaxed again in our DFT code, which would usually change the energies only slightly. A capture's relaxation and emission peak are more sensitive to that."}, "notes": ["Charges from +1 to −3 were calculated, in a supercell of 78 atoms whose images lie 9.7 Å apart. There, at one mean-value k-point, away from Γ, VASP relaxed 25 defect structures with PBEsol, and then, with r²SCAN, the best at each charge that the defect held. A relaxation stops, often at its first step in the second functional, once it is predicted to gain under 4 meV more in the first or 8 meV in the second, and that gain is counted. One that runs out of steps may have up to 50 meV left. The size correction (after Kumagai and Oba) uses a static permittivity of over 200.", "Where V has a partly filled d or f shell, its levels are less sure, since r²SCAN misplaces such a shell.", "The remaining notes are on the crystal's structure and ground state.", "A real form can lie above another if it is made at high pressure or temperature. DFT can also misrank two forms, as r²SCAN puts rutile above anatase, and hcp Co above bcc.", "The gap in r²SCAN is typically 20 to 30% too narrow, by our tests."], "caution": "Some of these results are doubtful; see the notes after them.", "values": {"host_band_gap_eV": 3.38, "stable_charges": [1, 0, -1, -2], "transition_levels": [{"charges": "+1/0", "above_valence_band_eV": 1.84, "below_conduction_band_eV": 1.55}, {"charges": "0/-1", "above_valence_band_eV": 2.37, "below_conduction_band_eV": 1.01}, {"charges": "-1/-2", "above_valence_band_eV": 2.86, "below_conduction_band_eV": 0.52}], "formation_energy_with_fermi_level_at_valence_band_top_eV": {"+1": -1.71, "0": 0.13, "-1": 2.5, "-2": 5.36}, "formation_energy_with_fermi_level_in_mid_gap_eV": -0.01, "growth_for_these_energies": {"favours_the_defect": "most", "chemical_potentials_from_elements_at_0_K_eV": {"V": -3.75, "Ti": -5.8}, "in_equilibrium_with": ["solid TiVO₄ from Alexandria"]}, "unpaired_electrons": {"+1": 0, "0": 1, "-1": 2, "-2": 3}}, "structure": {"cell": {"a": 4.597, "c": 2.954}, "sites": [["Ti", "2a", 0, 0, 0], ["O", "4f", 0.3046, 0.3046, 0]], "relaxed_in": "r²SCAN", "starting_structure": "a measured one from the Crystallography Open Database"}, "ground_state": {"method": "r²SCAN", "program": "our DFT code", "energy_above_hull_meV_per_atom": 14, "magnetic_order": "none"}, "notes_on_the_results": {"notes": ["Aligned by the mean electrostatic potential, HSE06's valence-band top lies 0.62 eV below r²SCAN's, and its conduction-band bottom 0.57 eV above r²SCAN's, whose gap is 2.19 eV with the supercell's settings. Unless it is said below, a deep level stays put while those edges move, so its depth changes by that edge's shift.", "The formation energies and levels are from single points in our DFT code with r²SCAN, at the same k-point, on the structures that VASP relaxed: the perfect cell's and the defect's at charges of +1, 0, −1, −2 and −3. The elements' energies are our DFT code's too, as the chemical potentials are. The structures, the spins, the orbitals that decide which states count, the changes in the larger supercell and the relaxation that follows a capture are VASP's. So are r²SCAN's own gap and band edges above.", "With r²SCAN, VASP also relaxed the states that are stable or nearly so in a larger supercell, of 192 atoms whose images lie 13.0 Å apart, and corrected them likewise. That changed their energies by +0.04 eV at +1, −0.02 eV at 0, +0.03 eV at −1 and +0.06 eV at −2. The results include those changes, while the structures, the relaxation that follows a capture and any other state's energy are the first cell's. Counting from the valence-band top, the first cell alone gave (+1/0) at 1.89 eV; (0/−1) at 2.32 eV; (−1/−2) at 2.83 eV.", "At a charge of +1, it has 6 O at 1.84 to 1.99 Å, where Ti had 6 O at 1.95 to 1.98 Å. At a charge of 0, with one unpaired electron and 86% of the atoms' spin on one V, it has 6 O at 1.77 to 2.08 Å, where Ti had 6 O at 1.95 to 1.98 Å. At a charge of −1, with two unpaired electrons and 82% of the atoms' spin on one V, it has 6 O at 1.98 to 2.01 Å, where Ti had 6 O at 1.95 to 1.98 Å. At a charge of −2, with three unpaired electrons and 61% of the atoms' spin on one V, it has 6 O at 2.00 Å, where Ti had 6 O at 1.95 to 1.98 Å.", "No figures are given for its capture of a hole at a charge of 0, since this study doesn't settle them.", "With the Fermi level at the valence-band top, the formation energy is 10.34 eV at a charge of −3. By these runs that charge is never stable, and in a larger cell the defect may not keep it.", "O₂ is taken as no richer than at 1000 K and 1 bar, and all else is at 0 K. With the Fermi level less than 1.71 eV above the valence-band top, or less than 0.88 eV below the conduction-band bottom, its energy is below zero, so it would form until it had pushed the Fermi level back.", "The level (−1/−2) lies inside r²SCAN's own conduction band, and would leave the gap if it moved with that edge to HSE06's. Only the nearest neighbours are listed, so longer bonds may be left out. In such a compound of Ti, HSE06's gap may be too wide as well as too narrow, and the levels' depths err with it. The edges' error also passes into the formation energies of charged states, and of those with a shallow or localised carrier.", "The remaining notes are on the crystal's structure and ground state.", "The crystal lies 14 meV per atom above another structure of this formula, a measured one (COD 7206075) in space group I4_1/amd."]}, "run_times": {"this_property": ["Our DFT code, r²SCAN single point, 7 runs: from 5 s (6 atoms, 144 k-points) to 73 s (78 atoms, 1 k-point, spin-polarised) on 4 vCPUs, summing to 4.1 min.", "Our DFT code, HSE06 single point with band energies (6 atoms, 200 k-points, bands at 3 k-points): 17 s on 16 vCPUs (AMD EPYC).", "Our DFT code, r²SCAN single point with band energies (6 atoms, 490 k-points, bands at 4 k-points): 9 s on 4 vCPUs (Intel Xeon).", "Our DFT code, r²SCAN DFPT Γ-point phonons, permittivity and Born charges with their ground state (6 atoms, 216 k-points, 216-point k-mesh for the density and further k-points of its own for the field's response): 23 s on 4 vCPUs (AMD EPYC).", "Our DFT code, r²SCAN DFPT Γ-point phonons with their ground state (6 atoms, 882 k-points): 14 s on 16 vCPUs (AMD EPYC).", "pydefect, finite-size charge corrections, 31 runs: 2 to 3 s each on 4 vCPUs, summing to 69 s.", "Its runs, timed or not, include those on the perfect crystal, and any on an element, but not those behind its hull of competing phases."]}}